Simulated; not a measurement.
{"title": "Next cycle's ligand exchange, on α-cristobalite SiO₂(101) with 4.9 single silanols per nm²: first LaCp₃ binds at O–H and loses Cp as CpH; then H₂O replaces the grafted group's Cp with OH, releasing CpH (twice); and in this step Zr(NMe₂)₄ binds at the grafted group's O–H and loses NMe₂ as HNMe₂", "sort": "next cycle's ligand exchange", "process": "Steps of this sort occur in a precursor's half-cycle of atomic layer deposition. These molecules and this surface are one of many combinations that were calculated for comparison, and need not be a working process.", "equation": "La–O–H* + Zr(NMe₂)₄ → La–O–Zr(NMe₂)₃* + HNMe₂", "notation": "A star marks what is bound to the surface. The atoms before a grafted atom count the surface's hydrogens that its ligands have taken, and it may be bonded to more. Cp is cyclopentadienyl and NMe₂ is dimethylamido.", "surface": "α-cristobalite SiO₂(101) with 4.9 single silanols per nm², carrying the product of O–H* + LaCp₃ → O–La(C₅H₅)₂* + CpH, and then of O–La(C₅H₅)₂* + H₂O → O–La(C₅H₅)(OH)* + CpH, and then of O–La(C₅H₅)(OH)* + H₂O → O–La(OH)₂* + CpH. Its La atom is bonded to two O and two OH of the face's own", "molecules": ["LaCp₃, tris(cyclopentadienyl)lanthanum", "H₂O, water", "Zr(NMe₂)₄, tetrakis(dimethylamido)zirconium (TDMAZ)", "HNMe₂, dimethylamine"], "series": [{"series": "on α-cristobalite SiO₂(101) with 4.9 single silanols per nm²: first LaCp₃ binds at O–H and loses Cp as CpH; then H₂O replaces the grafted group's Cp with OH, releasing CpH (twice); and in this step M(NMe₂)₄ binds at the grafted group's O–H and loses NMe₂ as HNMe₂", "what_changes": "the central atom M", "here": "Zr"}, {"series": "on α-cristobalite SiO₂(101) with 4.9 single silanols per nm²: first LaCp₃ binds at O–H and loses Cp as CpH; then H₂O replaces the grafted group's Cp with OH, releasing CpH (twice); and in this step ZrL₄ binds at the grafted group's O–H and loses L as HL", "what_changes": "the ligand L", "here": "NMe₂"}, {"series": "on α-cristobalite SiO₂(101) with 4.9 single silanols per nm², at a grafted M–OH: Zr(NMe₂)₄ binds at O–H and loses NMe₂ as HNMe₂", "what_changes": "the hydroxide or amide that is grafted beneath", "here": "La(OH)₂"}], "method": {"slab": "The slab was cut from the bulk crystal, with two sheets of tetrahedra. Its lowest layers are held at the bulk's places, and their cut bonds are capped with H. Its top was annealed with the learned potential PET-MAD-S 1.6, and r²SCAN+rVV10 then chose among several forms. The cell has r²SCAN+rVV10's own lattice constants. For this record DFT relaxed all but the 40 held atoms of the slab's 116 (LaSi₃₂H₁₇O₆₆), in a periodic cell of 12.86 by 12.86 Å at 99° (1.63 nm²) that is 27.5 Å high. Any DFT that went into making the slab beforehand, as for its lattice constants, was done in our DFT code, another plane-wave PAW code.", "dft": "Plane-wave PAW DFT in VASP 6.6.1, with a cutoff of 500 eV, the Γ point alone, Gaussian smearing of 0.01 eV and a dipole correction. Each gas is one molecule in a box, at the same cutoff. The PAW datasets are VASP's C_GW_new, H_GW, La_GW, N_GW_new, O_GW_new, Si and Zr_sv_GW, whose projectors are applied in real space on slabs. Structures were converged on r²SCAN+rVV10's own forces, to 0.03 eV/Å unless a doubt says otherwise, by our optimiser, in which a learned potential only chooses the next point. Each energy is then a single point from a fresh start, with its total moment held at a whole number. Where a closed shell on a slab had orbitals that polarise easily, or a narrow gap, a start with opposed moments was tried too, and a triplet if that won, if the gap was narrow or, in r²SCAN+rVV10, if one atom had filled and empty levels close together. A molecule with a small gap was tried at other total moments. Other methods began from r²SCAN+rVV10's moments, and on a slab kept an open shell's total. The lowest state is given, and that search can miss a lower one. The values in HSE06-D3(BJ), rev-vdW-DF2 and RPBE are such single points on r²SCAN+rVV10's structures, and not those methods' own minima or saddles. RPBE has no dispersion term, so can put a state that dispersion binds, as it does a large adsorbed molecule, far too high. Short launches in RPBE start each run, seed its spins, and print the charges of r²SCAN+rVV10's orbitals, which they then hold still. Their energies and forces, of which VASP can warn, aren't used.", "search": "Paths were searched with the potential PET-MAD (PET-MAD-S 1.6, learned from r²SCAN without spin), with D3(BJ) added. From 4 choices of reacting atoms it relaxed 224 poses with the bonds half made, tried to climb from 32 of them to saddles, and drove the bonds from 20 other starts, and found 40 paths, repeats included. A second learned potential made 192 further searches for saddles and relaxed 200 poses of the adsorbed gas. 10 of the lowest paths were then tried in DFT. The record gives one that runs downhill from the gas if there is one, and otherwise the lowest, preferring those without side reactions. Each saddle has a negative curvature in DFT, and was followed down on both sides. A lower path, or another reaction altogether, may exist. Any barrier between the gas and the path's start wasn't searched for in DFT.", "zero_point_terms": "They are harmonic, from the vibrations of 18 atoms at and around the reacting bonds, with all the others held. Each is for r²SCAN+rVV10's own states, and needn't suit a method whose value is between others. None is given for a value whose free molecule isn't wholly among those atoms. DFT's are from central differences of 0.03 Å, which soften the turning of an X–H, so that a free H₂'s or HF's reads up to about 200i cm⁻¹. "}, "known_errors": ["This sort of step missed our check against measurements. Against 4 measured apparent activation energies, of silanes with silica's OH and of water with Al–CH₃, with zero-point terms added, r²SCAN+rVV10 was off by 0.27 eV on average (31% of their mean size), and too low in 2. On the same structures the error was 0.26 eV (30%) in HSE06-D3(BJ), 0.28 eV (33%) in rev-vdW-DF2, 0.48 eV (56%) in RPBE. Of 5 differences over 0.3 eV between those cases, r²SCAN+rVV10 had the right sign in 3, and was off by 0.45 eV (55%) on average. One reference was measured in supercritical CO₂, and one is our slope through two measured rates. No barrier of a metal precursor, or on a nitride, was checked. As a rough test of energies, one molecule's ligand exchanges in r²SCAN+rVV10 released this share of a whole cycle's measured heat, which includes the film's condensation: 72% for Al₂O₃. These checks, and any counts of repeated searches, are from calculations in our DFT code, another code. On our DFT code's structures for 81 cases, VASP's barriers and energies differed from that code's by a mean 0.016 eV in r²SCAN+rVV10 (1.4% of their mean size), by 0.009 eV or less in HSE06-D3(BJ) and RPBE (under 1%), and by 0.031 eV in rev-vdW-DF2 (3%). In the 38 quickest of 64 cases that were repeated whole, r²SCAN+rVV10's values differed by a median 0.013 eV (1%). But three of those searches ended with another path or site, and had values up to fourfold, or 1.5 eV, apart.", "In 97 random steps of this kind, searched with one potential, a second search with twice the tries found a path more than 0.1 eV lower, or one with no barrier, in 16, where barriers averaged 0.9 eV. Three slower ones hadn't ended, and neither search can find a mechanism that wasn't among its routes.", "In our DFT code, a finer k-mesh moved barriers and reaction energies by under 0.01 eV on average (under 1%), and by 0.17 eV at most.", "Energies are electronic ones, extrapolated to no smearing, with no zero-point, thermal or entropy terms and no spin–orbit coupling. They hold for this slab and coverage, and the slab's size wasn't varied for this case."], "doubts": ["Some of these results are doubtful; see the notes after them."], "reacting_bonds": {"site_and_mechanism": "at an OH bonded to one La, with that group's own hydrogen", "bonds_to_form": ["H116–N128", "Zr117–O115"], "bonds_to_break": ["O115–H116"], "bonds_free_to_break_or_stay": ["Zr117–N128"]}, "outcome": "One saddle was found on the path. The path's largest rise is from the path's end to the products apart.", "values": [{"quantity": "barrier", "definition": "The energy of the saddle less that of the adsorbed complex. The path itself starts 0.30 eV above the latter, and no barrier between those two was calculated.", "eV": null}, {"quantity": "saddle's energy from the gas", "definition": "The energy of the saddle less that of the reactants apart. It's negative where the saddle lies below the gas's level.", "eV": null}, {"quantity": "reverse barrier", "definition": "The energy of the saddle less that of the path's end.", "eV": null}, {"quantity": "largest rise", "definition": "Each method's own largest rise from one state to a later one, between the reactants and the products, among the states that it calculated. In r²SCAN+rVV10 it's from the path's end to the products apart.", "eV": {"r²SCAN+rVV10": 1.12, "HSE06-D3(BJ)": 1.0, "rev-vdW-DF2": 1.03, "RPBE": 0.55}, "agreement": "The slab's 3 methods with dispersion span 0.12 eV, or 11% of r²SCAN+rVV10's value.", "zero_point_term_to_add_eV": {"r²SCAN+rVV10": -0.08}}, {"quantity": "adsorption energy", "definition": "The energy of the adsorbed complex less that of the reactants apart. It's negative where the gas binds. The value includes a change of the surface's own, in which O98–H102 parted. Only places near the reacting sites were searched.", "eV": {"r²SCAN+rVV10": -2.71, "HSE06-D3(BJ)": -2.62, "rev-vdW-DF2": -2.43, "RPBE": -0.38}, "agreement": "The slab's 3 methods with dispersion agree on the sign, and span 0.28 eV, or 10% of r²SCAN+rVV10's value. RPBE, without dispersion, has the same sign as r²SCAN+rVV10."}, {"quantity": "reaction energy", "definition": "The energy of the products apart less that of the reactants apart. It's negative where the step releases energy. The surface after was relaxed from this path's end, and may not be in its lowest form.", "eV": {"r²SCAN+rVV10": -1.85, "HSE06-D3(BJ)": -1.92, "rev-vdW-DF2": -1.73, "RPBE": -0.88}, "agreement": "The slab's 3 methods with dispersion agree on the sign, and span 0.19 eV, or 10% of r²SCAN+rVV10's value. RPBE, without dispersion, has the same sign as r²SCAN+rVV10."}, {"quantity": "reaction energy to the lowest product found", "definition": "The same equation's energy, to the lowest product of a separate search over sites and conformers, which a learned potential proposed and DFT relaxed. No path to that product was calculated. This case's series take this value. Its route or site, before it relaxed: from another case's search, with the protons on and beside the graft free to move. In it O98 is bonded to Si74 and La112; H102 is bonded to O113; O105 is bonded to Si81, Zr117 and La112; O113 is bonded to H102, H114 and La112; O115 is bonded to H116, Zr117 and La112; H116 is bonded to O115; Zr117 is bonded to N146, N128, N137, O115, O105 and C145.", "eV": {"r²SCAN+rVV10": -2.84, "HSE06-D3(BJ)": -2.84, "rev-vdW-DF2": -2.57, "RPBE": -1.37}, "agreement": "The slab's 3 methods with dispersion agree on the sign, and span 0.27 eV, or 10% of r²SCAN+rVV10's value. RPBE, without dispersion, has the same sign as r²SCAN+rVV10."}, {"quantity": "reaction energy before anything leaves", "definition": "The energy of the path's end less that of the reactants apart.", "eV": {"r²SCAN+rVV10": -2.97, "HSE06-D3(BJ)": -2.92, "rev-vdW-DF2": -2.77, "RPBE": -1.28}, "agreement": "The slab's 3 methods with dispersion agree on the sign, and span 0.20 eV, or 7% of r²SCAN+rVV10's value. RPBE, without dispersion, has the same sign as r²SCAN+rVV10."}, {"quantity": "desorption energy of what leaves", "definition": "The energy of the products apart less that of the path's end. It includes the surface's relaxation afterwards, and no barrier to it was searched for.", "eV": {"r²SCAN+rVV10": 1.12, "HSE06-D3(BJ)": 1.0, "rev-vdW-DF2": 1.03, "RPBE": 0.4}, "agreement": "The slab's 3 methods with dispersion agree on the sign, and span 0.12 eV, or 11% of r²SCAN+rVV10's value. RPBE, without dispersion, has the same sign as r²SCAN+rVV10.", "zero_point_term_to_add_eV": {"r²SCAN+rVV10": -0.08}}], "notes": ["In the search for the lowest product the protons around the graft could move. So its bridging O usually keeps an H, with a neighbouring group having lost one instead, and the graft can gain a further bond to the surface. The equation shows neither.", "No rate is given, since the barrier or the vibrations that were calculated don't support one.", "HSE06-D3(BJ)'s exact exchange is on VASP's coarser grid (PRECFOCK = Fast). "], "states": {"about": "All of these are r²SCAN+rVV10's, unless a key names another method. An atom's number is its place in the cell, and a bonded neighbour is any atom within about 1.3 times the sum of the covalent radii, which at a saddle can be a mere contact. Energies count from the surface before the step, with any arriving gas far away. An imaginary wavenumber is from DFT's curvature along a direction that the optimiser's model gave, so its size is roughly a lower limit. Stiff vibrations are the harmonic ones above 1300 cm⁻¹, of the atoms around the reacting bonds alone. A slab's gap and edges are those of the whole thin slab at its k-points, surface states and underside included, so they aren't the material's own. Where a molecule has no bound empty level, its LUMO is a state of its box. The dipole is the whole cell's, and is positive where its positive end is on top. Bader's charges are from VASP's smooth valence density, in basins that critic2 found, and in tests lay up to 0.23 e from those of our DFT code (about 6% of Si's, and 10% of H's). ", "in_order": [{"state": "the surface before the step", "is": "a minimum", "lengths_Å": {"O115–H116": 0.96}, "stiff_vibrations_per_cm": [2875, 3188, 3855], "bonded_neighbours_Å": {"O115": "H116 0.96, La112 2.24", "H116": "O115 0.96"}, "bader_charges_e": {"O115": -1.36, "H116": 0.64}, "gap_eV": {"r²SCAN+rVV10": 5.7, "HSE06-D3(BJ)": 6.73}, "band_edges_from_the_vacuum_eV": {"r²SCAN+rVV10": {"highest_filled": -7.07, "lowest_empty": -1.37}, "HSE06-D3(BJ)": {"highest_filled": -7.96, "lowest_empty": -1.23}}, "dipole_e_Å": 0.16}, {"state": "the arriving gas", "is": "a molecule of ZrC₈H₂₄N₄", "lengths_Å": {"Zr117–N128": 2.06}, "bonded_neighbours_Å": {"Zr117": "N137 2.06, N119 2.06, N146 2.06, N128 2.06", "N128": "C127 1.44, C129 1.45, Zr117 2.06"}, "bader_charges_e": {"Zr117": 2.34, "N128": -1.32}, "homo_lumo_gap_eV": {"r²SCAN+rVV10": 4.11, "HSE06-D3(BJ)": 4.74}}, {"state": "the adsorbed complex", "is": "a minimum off the path, the lowest that was found with the gas whole, which may lie at another site", "energy_eV": -2.71, "lengths_Å": {"Zr117–N128": 2.02, "Zr117–O115": 2.2, "N137–La112": 2.57}, "bonded_neighbours_Å": {"La112": "O106 2.26, O98 2.38, O115 2.39, O113 2.60, O105 2.76, O78 2.78, N137 2.57, C138 3.11", "O115": "H116 0.97, Zr117 2.20, La112 2.39", "Zr117": "N128 2.02, N146 2.10, N119 2.15, N137 2.25, O115 2.20", "N128": "C129 1.45, C127 1.45, Zr117 2.02", "N137": "C136 1.46, C138 1.46, Zr117 2.25, La112 2.57"}, "bader_charges_e": {"La112": 2.23, "O115": -1.38, "Zr117": 2.41, "N128": -1.29, "N137": -1.29, "sum over the atoms from the gas": 0.14}, "gap_eV": {"r²SCAN+rVV10": 3.39, "HSE06-D3(BJ)": 4.09}, "dipole_e_Å": 0.58, "other_bonds_since_the_reactants": "H102–O113, La112–N137 and La112–C138 formed, and O98–H102 and H109–La112 parted"}, {"state": "the path's start", "is": "a minimum", "energy_eV": -2.41, "lengths_Å": {"H116–N128": 3.25, "Zr117–O115": 2.23, "O115–H116": 0.96, "Zr117–N128": 2.05}, "other_bonds_since_the_reactants": "H102–O113, La112–N146 and La112–C147 formed, and O98–H102 and H109–La112 parted"}, {"state": "the saddle", "is": "a saddle", "lengths_Å": {"H116–N128": 1.43, "Zr117–O115": 2.11, "O115–H116": 1.14, "Zr117–N128": 2.25}, "angles_deg": {"O115–H116–N128": 142, "Zr117–N128–H116": 69, "H116–O115–Zr117": 79, "N128–Zr117–O115": 68}, "imaginary_wavenumber_per_cm": 918, "bonded_neighbours_Å": {"O115": "H116 1.14, Zr117 2.11, La112 2.28", "H116": "O115 1.14, Zr117 2.20", "Zr117": "N137 2.06, N119 2.06, N146 2.21, N128 2.25, O115 2.11, H116 2.20, C120 2.80", "N128": "C127 1.45, C129 1.45, Zr117 2.25"}, "bader_charges_e": {"O115": -1.32, "H116": 0.59, "Zr117": 2.41, "N128": -1.28}, "gap_eV": {"r²SCAN+rVV10": 3.48, "HSE06-D3(BJ)": 4.16}, "dipole_e_Å": 0.61, "other_bonds_since_the_reactants": "H102–O113, La112–N146 and La112–C147 formed, and O98–H102 and H109–La112 parted"}, {"state": "the path's end", "is": "a minimum", "energy_eV": -2.97, "lengths_Å": {"H116–N128": 1.02, "Zr117–O115": 1.91, "O115–H116": 2.92, "Zr117–N128": 2.43}, "bonded_neighbours_Å": {"O115": "Zr117 1.91, La112 2.24", "H116": "N128 1.02", "Zr117": "O115 1.91, N137 2.07, N119 2.08, N146 2.26, N128 2.43", "N128": "H116 1.02, C127 1.47, C129 1.47, Zr117 2.43"}, "bader_charges_e": {"O115": -1.23, "H116": 0.43, "Zr117": 2.39, "N128": -1.2}, "gap_eV": {"r²SCAN+rVV10": 3.42, "HSE06-D3(BJ)": 4.15}, "dipole_e_Å": 0.47, "other_bonds_since_the_reactants": "H102–O113 and La112–N146 formed, and O98–H102, H109–La112 and La112–O113 parted"}, {"state": "the surface after the step", "is": "a minimum", "lengths_Å": {"Zr117–O115": 1.89}, "stiff_vibrations_per_cm": [3141, 3570], "bonded_neighbours_Å": {"O115": "Zr117 1.89, La112 2.26", "Zr117": "O115 1.89, N119 2.05, N137 2.07, N146 2.19"}, "bader_charges_e": {"O115": -1.21, "Zr117": 2.35}, "gap_eV": {"r²SCAN+rVV10": 3.78, "HSE06-D3(BJ)": 4.42}, "band_edges_from_the_vacuum_eV": {"r²SCAN+rVV10": {"highest_filled": -4.75, "lowest_empty": -0.97}, "HSE06-D3(BJ)": {"highest_filled": -5.36, "lowest_empty": -0.94}}, "dipole_e_Å": 0.7, "other_bonds_since_the_reactants": "H102–O113, La112–N146 and La112–C147 formed, and La112–O113 lengthened by over a fifth, and O98–H102 and H109–La112 parted"}, {"state": "the leaving gas", "is": "a molecule of C₂H₇N", "lengths_Å": {"H116–N128": 1.01}, "bonded_neighbours_Å": {"H116": "N128 1.01", "N128": "H116 1.01, C129 1.45, C127 1.45"}, "bader_charges_e": {"H116": 0.39, "N128": -1.12}, "homo_lumo_gap_eV": {"r²SCAN+rVV10": 5.13, "HSE06-D3(BJ)": 5.61}}]}, "structures": {"about": "Positions in Å of the reacting groups and the atoms that hold them, with the vacuum along +z. The slab is periodic in its plane, so two bonded atoms may be printed a cell apart. The minima and saddles are r²SCAN+rVV10's.", "the path's start": "La112 4.52 0.39 15.02; O115 6.31 1.90 14.85; H116 6.61 2.39 14.07; Zr117 6.75 2.88 16.80; C118 6.19 4.33 19.58; N119 6.94 3.35 18.84; C120 7.77 2.57 19.73; H121 5.51 3.86 20.32; H122 6.85 5.01 20.15; H123 5.58 4.94 18.91; H124 8.47 3.21 20.30; H125 8.38 1.85 19.16; H126 7.18 2.01 20.47; C127 6.70 5.96 16.23; N128 5.99 4.71 16.26; C129 4.58 4.87 16.00; H130 6.28 6.69 16.95; H131 7.76 5.81 16.49; H132 6.67 6.41 15.23; H133 4.07 3.89 15.97; H134 4.39 5.34 15.03; H135 4.08 5.48 16.77; C136 9.77 3.52 17.09; N137 8.78 2.63 16.52; C138 9.41 1.54 15.82; H139 10.47 2.99 17.75; H140 9.29 4.31 17.68; H141 10.38 4.01 16.30; H142 8.67 0.87 15.38; H143 10.06 1.90 15.00; H144 10.06 0.94 16.48; C145 4.38 1.42 18.33; N146 5.36 1.15 17.28; C147 6.10 -0.07 17.59; H148 3.85 2.36 18.12; H149 3.63 0.62 18.40; H150 4.85 1.53 19.31; H151 6.90 -0.24 16.85; H152 6.58 -0.04 18.58; H153 5.46 -0.97 17.59", "the saddle": "La112 4.52 0.40 15.04; O115 6.06 2.08 15.15; H116 6.01 3.21 15.12; Zr117 6.54 2.55 17.15; C118 5.55 4.81 19.40; N119 6.17 3.62 18.87; C120 6.71 2.78 19.93; H121 4.72 4.58 20.08; H122 6.27 5.42 19.98; H123 5.17 5.43 18.59; H124 7.50 3.29 20.50; H125 7.17 1.87 19.52; H126 5.93 2.45 20.64; C127 6.71 5.52 16.01; N128 5.85 4.34 15.98; C129 4.45 4.71 15.92; H130 6.46 6.19 16.84; H131 7.76 5.22 16.11; H132 6.62 6.10 15.08; H133 3.83 3.81 15.82; H134 4.23 5.34 15.05; H135 4.11 5.26 16.81; C136 9.55 2.97 17.92; N137 8.58 2.31 17.09; C138 9.21 1.51 16.05; H139 10.20 2.25 18.45; H140 9.07 3.60 18.67; H141 10.22 3.61 17.32; H142 8.47 1.05 15.40; H143 9.88 2.12 15.42; H144 9.83 0.71 16.49; C145 4.31 0.74 18.57; N146 5.35 0.72 17.54; C147 6.07 -0.55 17.58; H148 3.79 1.70 18.56; H149 3.57 -0.06 18.42; H150 4.73 0.60 19.58; H151 6.91 -0.54 16.86; H152 6.50 -0.76 18.57; H153 5.42 -1.41 17.34", "the path's end": "La112 4.38 0.37 15.08; O115 6.01 1.90 15.33; H116 7.95 4.06 15.56; Zr117 6.26 2.38 17.16; C118 3.63 4.04 17.45; N119 4.86 3.61 18.07; C120 4.90 3.96 19.47; H121 2.74 3.61 17.93; H122 3.50 5.14 17.49; H123 3.60 3.75 16.39; H124 4.87 5.05 19.63; H125 5.83 3.60 19.93; H126 4.07 3.52 20.04; C127 8.12 5.13 17.27; N128 7.32 4.38 16.29; C129 6.33 5.24 15.64; H130 7.46 5.46 18.08; H131 8.89 4.48 17.69; H132 8.59 6.01 16.83; H133 5.74 4.65 14.94; H134 6.82 6.06 15.09; H135 5.67 5.66 16.40; C136 8.50 1.75 19.35; N137 8.06 1.75 17.98; C138 9.05 1.17 17.09; H139 8.73 0.74 19.71; H140 7.73 2.17 20.01; H141 9.41 2.36 19.49; H142 8.68 1.15 16.06; H143 9.99 1.74 17.10; H144 9.30 0.13 17.37; C145 3.94 0.50 18.58; N146 4.99 0.55 17.58; C147 5.72 -0.72 17.56; H148 3.37 1.43 18.58; H149 3.23 -0.33 18.40; H150 4.34 0.35 19.60; H151 6.53 -0.69 16.82; H152 6.18 -0.96 18.53; H153 5.06 -1.58 17.31"}, "notes_on_the_results": {"doubts": ["By the adsorbed complex, O98–H102 parted too. The equation doesn't show that, and the energies include it.", "Another proposed path, which might be lower, came to nothing in DFT. It reacted in another way first.", "One of the potential's lowest adsorbed complexes reacted as DFT relaxed it, by this step or another, so there may be a way with no barrier, or a deeper well before the saddle.", "This path's product lies 1.0 eV above the lowest that was found in r²SCAN+rVV10, so the rise to it is this path's alone, and the step's may be far lower.", "The prepared hydroxide is metastable. "]}, "run_times": ["search for the lowest product with the learned potential PET-MAD and D3(BJ), 4 runs (127 to 153 atoms): 445 to 1,152 s each on 16 vCPUs (AMD EPYC).", "first guesses at the step's saddles with the learned potential PET-MAD and D3(BJ), 4 runs (127 to 153 atoms): 486 to 854 s each on 16 vCPUs (AMD EPYC, Intel Xeon).", "relaxations with a learned potential, and not DFT, 5 runs (116 to 153 atoms): 30 to 58 s each on one shared H100.", "checks of the proposed structures with the learned potential PET-MAD and D3(BJ), 5 runs (127 to 153 atoms): 70 to 734 s each on 8 vCPUs (AMD EPYC, Intel Xeon).", "r²SCAN+rVV10 relaxation in VASP, with the learned potential PET-MAD choosing the steps (112 atoms): 765 s on 16 vCPUs (AMD EPYC).", "r²SCAN+rVV10 single point in VASP, after a rough start in RPBE, 29 runs (112 to 153 atoms): 249 to 1,647 s each on 32 vCPUs (AMD EPYC, Intel Xeon).", "r²SCAN+rVV10 relaxation of a molecule in VASP, with the learned potential PET-MAD choosing the steps, 7 runs (3 to 37 atoms): 92 to 3,383 s each on 8 vCPUs (AMD EPYC, Intel Xeon).", "r²SCAN+rVV10 single point of a molecule in VASP, after a rough start in RPBE, 5 runs (3 to 37 atoms): 86 to 717 s each on 8 vCPUs (AMD EPYC, Intel Xeon).", "r²SCAN+rVV10 relaxation in VASP, with the learned potential PET-MAD choosing the steps, 25 runs (116 to 153 atoms): 411 to 3,312 s each on 32 vCPUs (AMD EPYC, Intel Xeon).", "search for the step's paths with the learned potential PET-MAD and D3(BJ) (153 atoms): 4,503 s on 16 vCPUs (Intel Xeon).", "searches for saddles and their ends with a learned potential, and not DFT, 3 runs (153 atoms): 45 to 141 s each on one shared H100.", "turning groups about their bonds, with no energies: 5 s on 4 vCPUs (AMD EPYC).", "r²SCAN+rVV10 search for saddles and their ends in VASP, with the learned potential PET-MAD choosing the steps (153 atoms): 35,477 s on 32 vCPUs (Intel Xeon).", "relaxations with the learned potential PET-MAD and D3(BJ), 2 runs (143 atoms): 119 to 305 s each on 16 vCPUs (AMD EPYC, Intel Xeon).", "rev-vdW-DF2 single point in VASP, after a rough start in RPBE, 6 runs (116 to 153 atoms): 357 to 1,299 s each on 16 vCPUs (AMD EPYC, Intel Xeon).", "RPBE single point in VASP, after a rough start in RPBE, 6 runs (116 to 153 atoms): 515 to 971 s each on 16 vCPUs (AMD EPYC, Intel Xeon).", "HSE06-D3(BJ) single point in VASP, after a rough start in RPBE, 6 runs (116 to 153 atoms): 505 to 7,211 s each on 32 vCPUs (AMD EPYC, Intel Xeon).", "rev-vdW-DF2 single point of a molecule in VASP, after a rough start in RPBE, 2 runs (10 to 37 atoms): 54 to 6,648 s each on 8 vCPUs (AMD EPYC).", "RPBE single point of a molecule in VASP, after a rough start in RPBE, 2 runs (10 to 37 atoms): 28 to 1,437 s each on 8 vCPUs (AMD EPYC).", "HSE06-D3(BJ) single point of a molecule in VASP, after a rough start in RPBE, 2 runs (10 to 37 atoms): 49 to 253 s each on 8 vCPUs (AMD EPYC).", "r²SCAN+rVV10 force constants by finite differences in VASP, 5 runs (116 to 153 atoms): 4,012 to 19,366 s each on 32 vCPUs (AMD EPYC, Intel Xeon).", "r²SCAN+rVV10 force constants by finite differences in VASP, 2 runs (10 to 37 atoms): 1,839 to 15,279 s each on 8 vCPUs (AMD EPYC)."]}